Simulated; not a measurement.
{"formula": "FeCr2O4", "space_group": "Cmcm", "property": "electric field gradients and quadrupole couplings", "method": {"name": "r²SCAN+U (U = 2.5 eV on Fe and 1 eV on Cr)", "program": "dft", "known_error": "In our tests on 74 crystals, none a known magnet or with a U, 83 quadrupole couplings lay typically 10% from the measured ones, but small ones can be far off, and in four salts with nearly degenerate d orbitals Fe's Mössbauer splittings were mostly 1.6 to 3 times too large."}, "notes": ["The gradients are for atoms at rest. Vzz is the tensor's principal value of largest size. A coupling is the size of eQVzz/h, for the isotope's tabulated quadrupole moment Q (Stone, IAEA, INDC(NDS)-0833, 2021). A site's number counts its element's sites in the structure's order.", "The gradients are those of the magnetic state, whose order, uneven filling of the orbitals or slight distortion can give a site a gradient or an asymmetry that the structure's symmetry forbids. Where it makes a site's atoms differ, the largest is given. An NQR line leaves out the hyperfine field of that order, which would split it.", "The remaining notes are on the crystal's structure and ground state.", "A real form can lie above another if it is made at high pressure or temperature. DFT can also misrank two forms, as r²SCAN puts rutile above anatase, and hcp Co above bcc.", "In our tests on oxides, the gap in r²SCAN with a U missed measured ones by 0.5 eV on average, and was about as often too wide as too narrow.", "r²SCAN+U can choose the wrong magnetic order, or give one to a crystal that really has none."], "caution": "Some of these results are doubtful; see the notes after them.", "structure": {"cell": {"a": 2.906, "b": 9.5, "c": 9.72}, "sites": [["Fe", "4c", 0, 0.1163, 0.25], ["Cr", "8f", 0, 0.3684, 0.0714], ["O", "4a", 0, 0, 0], ["O", "4c", 0, 0.4619, 0.25], ["O", "8f", 0, 0.2682, 0.6113]], "relaxed_in": "r²SCAN+U (U = 2.5 eV on Fe and 1 eV on Cr)", "starting_structure": "a calculated one from the Materials Project"}, "values": {"sites": {"Fe": {"Vzz_1e21_V_per_m2": 26.3, "asymmetry": 0.33}, "Cr": {"Vzz_1e21_V_per_m2": -3.6, "asymmetry": 0.36, "isotope": "53Cr", "quadrupole_coupling_size_MHz": 13.1, "highest_NQR_line_MHz": 6.67}, "O1": {"Vzz_1e21_V_per_m2": -6.6, "asymmetry": 0.02, "Vzz_axis": "at 87° to its shortest bond (to Cr)", "isotope": "17O", "quadrupole_coupling_size_MHz": 4.08, "highest_NQR_line_MHz": 1.22}, "O2": {"Vzz_1e21_V_per_m2": -4.43, "asymmetry": 0.59, "Vzz_axis": "along a", "isotope": "17O", "quadrupole_coupling_size_MHz": 2.74, "highest_NQR_line_MHz": 0.777}, "O3": {"Vzz_1e21_V_per_m2": -2.57, "asymmetry": 0.86, "Vzz_axis": "at 83° to its shortest bond (to Cr)", "isotope": "17O", "quadrupole_coupling_size_MHz": 1.59, "highest_NQR_line_MHz": 0.43}}}, "ground_state": {"method": "r²SCAN+U", "program": "dft", "energy_above_hull_meV_per_atom": 117, "magnetic_order": "antiferromagnetic"}, "notes_on_the_results": {"notes": ["By Löwdin's projections, O1's p orbital along the axis of Vzz holds 1.82 electrons, and the two across it 1.65 each on average; O2's p orbital along the axis of Vzz holds 1.79 electrons, and the two across it 1.68 each on average; O3's p orbital along the axis of Vzz holds 1.73 electrons, and the two across it 1.68 each on average. These counts move charge from anions to cations, so they compare only between sites with like neighbours, and to about 0.03 electron. In our tests an imbalance of under 0.2 electron followed the gradient poorly.", "Where the asymmetry is near 1, Vzz's sign and axis say little.", "The remaining notes are on the crystal's structure and ground state.", "The crystal lies 117 meV per atom above another structure of this formula, in space group I4_1/amd.", "The electrons with a U may settle in several states, and this is the lowest that a search found in this cell."]}, "run_times": {"this_property": ["r²SCAN+U single point with electric field gradients (28 atoms, 144 k-points, spin-polarised): 31 s on 16 vCPUs (Intel Xeon).", "r²SCAN+U single point (28 atoms, 144 k-points, spin-polarised): 37 s on 16 vCPUs (AMD EPYC).", "Together these used 18 vCPU-minutes."]}}